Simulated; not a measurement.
{"step": "Rh(C2H4)2(Cp)* → Rh(cyclo[CCHCHCHCH])(C2H4)2* + H*", "covered_by": "H*, 28 in the cell, or 15.7 a nm²", "abbreviations": {"Cp": "cyclopentadienyl, C5H5"}, "face": "Rh(211)", "about": "Part of a network of reactions for the thermal atomic layer deposition of Rh on itself. The slab was cut from the crystal at rev-vdW-DF2's lattice (a = 3.811 Å), and is 8.4 Å thick, with its lowest 50% of atoms held. It has (111) terraces three atoms wide, between (100) steps. In rev-vdW-DF2's tests of this slab with Cl, CO and an adatom, a finer k-mesh than the energies' moved an energy of adsorption by up to 0.02 eV (1.3%), a wider cell (where the site was the same) by 0.006 eV (0.4%), and more held layers by 0.03 eV (1.7%), where the percentages are of those energies' mean size. The clean slab has no moment in rev-vdW-DF2, but r²SCAN+rVV10 has a magnetic state that is 2 meV an atom lower, which isn't used.", "method": "Plane-wave PAW DFT in our DFT code. rev-vdW-DF2 made the structures and vibrations, from starts that learned potentials proposed, and r²SCAN+rVV10, optB88-vdW and RPBE are single points on those structures. optB88-vdW is close kin to rev-vdW-DF2, so their agreement shows little. RPBE has no dispersion, so it binds large fragments too weakly, to the slab and to each other. A star marks what is adsorbed. Energies are electronic, with no zero-point energy unless they say so. PET-MAD ran with D3 dispersion. The slab is Rh120, with its lowest 60 atoms held, in a cell of 1.78 nm² by 27.5 Å, with a dipole correction. Its k-mesh is 2×2 shifted for structures and 2×2 shifted for energies, which are extrapolated from a Gaussian smearing of 0.2 eV. Each energy had a search for lower electronic states. rev-vdW-DF2's also tested for a magnet, and the other methods have spin only where it found one. In a bond or a structure the slab's atoms are marked (s) and the layer's (l), and z is from the slab's highest atom under the layer alone. Atoms count as bonded within 1.22 times the sum of their covalent radii plus 0.1 Å, and hollows of different stacking aren't told apart. Wavenumbers are with the slab held still, so by the reduced mass the stretch of a bond to one of its atoms is too low, by up to about half where that atom is much the lighter. The layer is held still too, so the stretch of a heavy atom's bond to one of its light atoms can be several times too low. The layer's copies are spectators, and whatever the equation names is added to them. Every structure has that same count, which stay whole on the slab but are arranged anew, and its energy is taken against the layer alone, as its own search arranged it, which needn't be the lowest way. What is added can squeeze the spectators into the rest of a small cell, which can cost more than on a wide face at this coverage. Only a metal atom that is added, bare or in a complex, may bond to spectators, and not if one of its ligands is their like. Any other bond to one counts as another species, and so as another step. Whether such a layer would form, or last at a process's temperature, isn't tested here. Each reactant and product is at its lowest found, in a cell of its own with the whole layer. But Rh(C2H4)2(Cp)* was sought by landing the free molecule, so a lower form may lie behind a barrier. A path may pass through such a form, and the values still count from the given one.", "the_layer_alone_in_rev-vdW-DF2": {"copies_by_their_bonds": {"H to 3 Rh": 17, "H to 2 Rh": 11}}, "search": "The learned potential PET-MAD began 18 scans and 40 guesses with the bonds half made, tried tops in 64 further arrangements of the spectators, and refined the lowest. DFT tried 3 of its lowest paths, and a lower one may exist. Moves between sites, of the spectators too, are taken to be faster than the step.", "known_errors": ["Against 15 barriers of small molecules on Ru, Rh, Ir and NiAl, derived from measurements (three are those of functionals that match molecular beams, one of them RPBE), the mean absolute error was 0.41 eV (46% of the mean size) in rev-vdW-DF2, 0.50 (55%) in r²SCAN+rVV10, 0.35 (39%) in optB88-vdW and 0.16 (18%) in RPBE. On average rev-vdW-DF2 put the 7 from the gas 0.56 eV (77%) too low, the 5 splittings on the surface 0.29 eV (31%) too low and the 3 recombinations 0.28 eV (22%) too high. In rev-vdW-DF2, 29 differences between them of over 0.2 eV (0.87 on average) were 58% off, and 86% had the right sign. So rev-vdW-DF2 missed our pass mark (0.2 eV and 25%, with differences under 50% off and 85% right in sign). RPBE met it. Trends between faces are barely tested. No measured case had a halogen, a precursor or a large ligand, or was on Mo or a silicide.", "In all 26 whole reactions that were checked against tabulated enthalpies (of metal halides, carbonyls and RuO₄), all four methods put the way from the gaseous precursor to the film too far uphill, by a mean 1.6 to 1.9 eV a molecule (47% to 57% of the mean size). Their spread doesn't show this error, and how it's shared among the steps is unknown.", "That check is of clean faces. Among spectators only two values were checked, water's binding among O on Ru and CO's barrier to burning among O on Rh (with 0.44 of a layer, against the measured 0.5), and the mean absolute error was 0.18 eV (20% of the mean size) in rev-vdW-DF2, 0.33 (37%) in r²SCAN+rVV10, 0.18 (21%) in optB88-vdW and 0.27 (30%) in RPBE. These are too few for a pass.", "A lower arrangement may exist. A fragment that is no step's reactant has seldom had such a start.", "Of 161 random states and tops on covered faces, a search twice as long from another seed found one lower by over 0.1 eV for 29 (18%), by 1.12 eV at most, and only a higher one for 25. It found one for 1 of the 2 that had none.", "In 14 random cases with no spin in the narrower cells, VASP's r²SCAN+rVV10 gave the saddles' heights over their two ends within 0.008 eV of this program's on average (1.0% of their mean size), and 0.04 eV at worst."], "outcome": "The top is a saddle that was converged on DFT's forces, with a negative curvature along its mode. DFT relaxations from its two sides gave the structures before and after it. Those could stop at 0.05 eV/Å, so either may be a shelf and no true minimum.", "top_above_the_reactants_eV": {"covered": {"rev-vdW-DF2": 0.46, "r²SCAN+rVV10": 0.43, "optB88-vdW": 0.56, "RPBE": 0.46, "range": "0.13 eV, 27% of their mean size (0.13 eV without RPBE)"}}, "top_above_the_free_molecule_eV": {"covered": {"rev-vdW-DF2": -0.38, "r²SCAN+rVV10": -0.68, "optB88-vdW": -0.38, "RPBE": 1.28, "range": "1.96 eV, 288% of their mean size (0.30 eV without RPBE)", "signs": "differ, but only by RPBE's"}}, "rates": {"about": "By transition-state theory, at kT/h over the highest in free energy of the top and the two sides, with no tunnelling, diffusion or count of equivalent paths. Where two fragments meet, a constant is per site, and is to be multiplied by both coverages. The adsorbate's atoms vibrate harmonically on a rigid slab, with imaginary modes and those under 50 cm⁻¹ raised to that, which understates the entropy of what is loosely bound. They leave out the layer's own vibrations and the entropy of its arrangements. The products apart have no energy here, so no rise to them is counted.", "°C": [200, 300, 400], "forward": {"rev-vdW-DF2_zero_point_change_to_the_top_eV": -0.18, "rev-vdW-DF2_prefactor_over_the_top_at_300_°C_per_s": "6.0e+12", "log10_rate_constant_per_s": {"rev-vdW-DF2": [9.7, 10.3, 10.7], "r²SCAN+rVV10": [10.0, 10.5, 10.9], "optB88-vdW": [8.6, 9.4, 10.0], "RPBE": [9.6, 10.3, 10.7], "range": [1.4, 1.1, 0.9], "range_without_RPBE": [1.4, 1.1, 0.9]}}, "from_the_gas": {"about": "Of an ideal gas that is trapped at every collision, and then either leaves or takes this step, on 15 sites a nm². It assumes a free way to where the path begins, which may be a ready hole in the layer, so the real chance may be orders of magnitude lower.", "collisions_per_site_and_s_at_10_Pa": [5400.0, 4900.0, 4500.0], "log10_chance_per_collision_if_the_way_in_is_free": {"rev-vdW-DF2": [-0.4, -1.0, -1.4], "r²SCAN+rVV10": [0.0, 0.0, -0.1], "optB88-vdW": [-0.4, -1.0, -1.5], "RPBE": [-17.8, -15.5, -13.8], "range": [17.8, 15.5, 13.7], "range_without_RPBE": [0.4, 1.0, 1.4]}}}, "in_rev-vdW-DF2": {"apart": {"Rh(C2H4)2(Cp)*": "Rh to 1 Rh; C to 1 Rh"}, "along_the_path": {"before": {"eV_against_the_top_on_the_structures_mesh": -0.44, "parting_C16–H17_Å": 1.11, "bonded": "Rh to 1 Rh; C to 1 Rh"}, "top": {"eV_against_the_top_on_the_structures_mesh": 0.0, "parting_C16–H17_Å": 1.58, "bonded": "C to 1 Rh; H to 2 Rh"}, "after": {"eV_against_the_top_on_the_structures_mesh": -0.2, "parting_C16–H17_Å": 2.32, "bonded": "C to 1 Rh; H to 3 Rh"}}, "at_the_top": {"bonds_to_the_slab_Å": {"C16–Rh(s)": [2.04], "H17–Rh(s)": [1.79, 2.0]}, "own_bonds_Å": {"Rh1–C2": 2.17, "Rh1–C5": 2.17, "C2–C5": 1.4, "Rh1–C8": 2.17, "Rh1–C11": 2.16, "C8–C11": 1.4, "Rh1–C14": 2.23, "Rh1–C16": 2.22, "C14–C16": 1.45, "Rh1–C18": 2.21, "C16–C18": 1.45, "Rh1–C20": 2.29, "C18–C20": 1.43, "Rh1–C22": 2.3, "C14–C22": 1.43, "C20–C22": 1.42}, "bader_charge_e": 0.23, "bader_charges_e": {"Rh1": 0.53, "C2": -0.09, "C5": -0.09, "C8": -0.1, "C11": -0.09, "C14": -0.1, "C16": -0.19, "C18": -0.09, "C20": -0.06, "C22": -0.07}, "work_function_eV": {"the_layer_alone": 5.64, "with_it": 4.47}, "wavenumbers_cm-1": "798i 36 43 58 65 88 134 146 162 191 196 220 255 305 335 369 370 382 400 459 483 555 594 684 694 789 804 805 808 825 829 862 896 904 911 935 949 958 965 993 1016 1046 1096 1136 1164 1182 1187 1217 1223 1274 1313 1369 1404 1420 1422 1487 1496 3019 3023 3027 3037 3085 3092 3101 3115 3122 3123 3136 3150", "to_the_nearest_spectators_Å": ["H9–H(l) 2.37", "H15–H(l) 2.39", "H6–H(l) 2.47"]}}, "notes": ["Rh(C2H4)2(Cp)* is bound differently on the clean face (Rh to 5 Rh; C to 1 Rh (×5)), so the two faces' values are of unlike states.", "The clean face's top is no saddle.", "The two faces' tops are bound in unlike ways, so their difference includes a change of path.", "In RPBE the reactant lies above the free molecule at this structure, so barriers and rates from that state mean little there."], "doubts": ["The barrier to getting through the layer from the gas has no estimate here, and may be what limits this step.", "Some of these results are doubtful; see the notes after them."], "notes_on_the_results": {"doubts": ["In rev-vdW-DF2 1 of 7 starts of Rh(C2H4)2(Cp)* didn't stay as they were. The lowest of those became Rh(C2H4)2* + (Cp)*, 0.12 eV below the given state, which may be short-lived.", "Rh(C2H4)2(Cp)* on the clean face has a ring that lies on the slab, and holds its Rh by only one carbon, so it's well on the way to splitting.", "In rev-vdW-DF2 3 of 4 starts of Rh(C2H4)2(Cp)* on the clean face didn't stay as they were. The lowest of those became Rh(C2H4)* + (Cp)* + C2H4*, 1.59 eV below the given state, which may be short-lived."]}, "run_times": ["a search for a fragment's layers with the learned potential PET-MAD (162 atoms): 3,652 s on 16 vCPUs (AMD EPYC).", "anneals by molecular dynamics, and relaxations with a learned potential, and not DFT (148 atoms): 114 s on one shared H100.", "relaxations with a learned potential, and not DFT (148 atoms): 1 s on one shared H100.", "rev-vdW-DF2 relaxation of a slab in our DFT code, 4 runs (148 atoms): 104 to 199 s each on 16 vCPUs (AMD EPYC).", "rev-vdW-DF2 single point on a slab in our DFT code, with a search for lower electronic states, 4 runs (148 to 171 atoms): 59 to 1,147 s each on 16 vCPUs (AMD EPYC, Intel Xeon).", "a search for a fragment's poses with the learned potential PET-MAD (143 atoms): 2,230 s on 16 vCPUs (AMD EPYC).", "a search for a step's saddles with the learned potential PET-MAD, 2 runs (143 to 171 atoms): 2,086 to 2,087 s each on 16 vCPUs (AMD EPYC).", "a search for a fragment's poses among spectators with the learned potential PET-MAD (171 atoms): 1,559 s on 16 vCPUs (AMD EPYC).", "rev-vdW-DF2 search for a saddle and its ends in our DFT code, with the learned potential PET-MAD choosing the steps (171 atoms): 10,682 s on 16 vCPUs (Intel Xeon).", "r²SCAN+rVV10 single point on a slab in our DFT code, with a search for lower electronic states, 2 runs (148 to 171 atoms): 387 to 759 s each on 16 vCPUs (AMD EPYC, Intel Xeon).", "optB88-vdW single point on a slab in our DFT code, with a search for lower electronic states, 2 runs (148 to 171 atoms): 126 to 195 s each on 16 vCPUs (AMD EPYC, Intel Xeon).", "RPBE single point on a slab in our DFT code, with a search for lower electronic states, 2 runs (148 to 171 atoms): 62 to 177 s each on 16 vCPUs (AMD EPYC, Intel Xeon).", "rev-vdW-DF2 force constants of an adsorbate by finite differences in our DFT code, 4 runs (171 atoms): 1,652 to 4,246 s each on 16 vCPUs (AMD EPYC, Intel Xeon)."]}